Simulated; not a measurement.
{"formula": "TiPtGe", "space_group": "F-43m", "property": "spin–orbit splittings at the band edges", "method": {"name": "r²SCAN with spin–orbit coupling", "program": "dft", "known_error": "In our tests on 11 semiconductors with no atom heavier than tellurium, r²SCAN's split-off energies were typically 5% under the measured ones (in Carrier and Wei, arXiv:cond-mat/0403409), while its gaps are usually too narrow, and its spin splittings have had only one test against measurement (Sakano et al., arXiv:1205.3005)."}, "notes": ["The bands, and so the gap, were made self-consistent with spin–orbit coupling, with no atom moved.", "Coordinates of k are in the reciprocal axes of the conventional cell.", "The remaining notes are on the crystal's structure and ground state.", "In an intermetallic compound, boride, carbide or silicide of a transition metal, the gap in r²SCAN can be too wide as well as too narrow.", "With spin–orbit coupling a gap in r²SCAN is usually too narrow, so it needn't be nearer the real one than the gap without."], "structure": {"cell": {"a": 5.947}, "sites": [["Ti", "4a", 0, 0, 0], ["Pt", "4c", 0.25, 0.25, 0.25], ["Ge", "4b", 0.5, 0.5, 0.5]], "relaxed_in": "r²SCAN", "starting_structure": "a calculated one from the Materials Project"}, "values": {"r²SCAN_gap_without_the_coupling_eV": 1.09, "r²SCAN_gap_with_the_coupling_eV": 0.96, "valence_top_at": "near k = (0.01, 0.01, 0.01)", "conduction_bottom_at": "X", "valence_split_off_energy_eV": 0.53, "valence_spin_splitting_meV": 0, "conduction_spin_splitting_meV": 0, "conduction_spin_splitting_coefficient_α_eV_Å": "under 0.05"}, "ground_state": {"method": "r²SCAN", "program": "dft", "energy_above_hull_meV_per_atom": 0, "magnetic_order": "none"}, "notes_on_the_results": {"notes": ["Without the coupling, the valence edge at Γ is a threefold level. With it, the edge there is fourfold, counting spins, and a twofold level lies 529 meV lower, which is the split-off energy.", "Without the coupling, the conduction edge isn't a threefold level that lies clear of the other bands, so it gets no split-off energy.", "Spins at the valence edge: the band's two branches lie within 1 meV of each other. At Γ the level is fourfold, or nearly, so no one Rashba coefficient describes it.", "Spins at the conduction edge: the band's two branches lie within 1 meV of each other. Near X they have no splitting that is linear in k, or one with a coefficient under 0.05 eV Å."]}, "run_times": {"this_property": ["r²SCAN+SOC single point with band energies (3 atoms, 6×6×6 k-mesh, with a search for the band edges): 20 s on 4 vCPUs (Intel Xeon)."]}}